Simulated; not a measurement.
{"material": "amorphous SiO₂/largely crystalline HfO₂ with an oxide layer of 75% Ti and 25% Ce", "family": "dipole layers between amorphous silica and largely crystalline hafnia", "design": {"dopant": "Ti", "codopant": "Ce", "share": 25}, "added_cations_1e14_per_cm2": {"Ce": 1.81, "Ti": 5.44}, "method": "Learned potentials made this structure. NEP89 quenched the two films, and PET-MAD relaxed them, and then, with every mass set to 25 u, melted the middle of the stack at 5000 K, held it at 3200 K for 4.5 ps, cooled it to 1400 K in 9 ps and then to 100 K, and relaxed it. r²SCAN at 500 eV (PAW, Γ point, dipole correction) then relaxed it for up to 12 steps, towards 0.12 eV/Å. Atoms tagged 0 stayed where the potentials put them, and those tagged 2 moved as one body. The undoped stacks' and crystalline oxides' values were calculated beforehand in the DFT code, with the same PAW files. A threshold shift is the vacuum step of a blank, which is the same stack with a layer of HfO₂, less this stack's.", "check_against_measurements": "This method missed its check: for six elements, differences between mean shifts were 0.32 V off, where 0.25 was allowed and predicting no change gives 0.44. That supports a large change's direction, and not its size. The other quantities are unchecked. No measured shift was compared for Ce. Measured with Ti alone, in other stacks: about +0.25 V for 1 nm of its oxide (Maeng et al., Applied Physics Letters 96, 082905, 2010).", "limits": "There is no silicon channel, gate metal or fixed charge, and the layer was put at the interface by hand. The potentials have no explicit long-range electrostatics. PET-MAD's energies favour large dipoles more than r²SCAN's do, so it probably exaggerates differences between layers. The slab's free faces can set its gap. The melt's height is fixed by an assumed volume for each oxide, which the added thickness mostly repeats.", "note": "This is one small glass. Its step scatters from glass to glass by 0.6 to 1.2 V, depending on the layer, so only the mean of many is a prediction. A state's shares are as the DFT code divides it among the atoms, and another division would give other shares.", "zero_of_the_shifts": "The blank only adds HfO₂ to HfO₂, which should shift nothing, yet its vacuum step lies 0.26 ± 0.05 V from that of the stack with no layer, for an unknown cause. So the zero of these shifts is unsure by about that much, and those from the blank were mostly more negative than the measured ones.", "threshold_shift_of_all_cells_V": {"mean": -0.278, "standard_error": 0.061, "cells": 122, "mean_from_the_stack_with_no_layer": -0.015}, "r2SCAN": {"vacuum_step_hafnia_less_silica_eV": -0.449, "slab_gap_eV": 1.3, "highest_filled_state_shares": {"Si": 0.0, "O": 0.95, "Hf": 0.05, "Ce": 0.0, "Ti": 0.0}, "lowest_empty_state_shares": {"Si": 0.0, "O": 0.05, "Hf": 0.0, "Ce": 0.94, "Ti": 0.01}, "threshold_shift_V": -1.095, "largest_force_left_eV_per_angstrom": 0.089, "dopants": {"Ce": {"effective_coordination_number": 6.02, "oxygen_bond_angstrom": 2.272, "share_of_its_oxygens_on_Si": 0.14, "share_of_its_oxygens_on_Hf": 0.79}, "Ti": {"effective_coordination_number": 4.58, "oxygen_bond_angstrom": 1.885, "share_of_its_oxygens_on_Si": 0.22, "share_of_its_oxygens_on_Hf": 0.74}}, "Si_O_Si_bridges": 43, "oxygens_on_one_Si": 9, "O_O_bonds": 0}, "structure_from_the_learned_potentials": {"cell_angstrom": [10.5, 10.5, 29.0], "elements": "Si O Si Si Si O O O O Si O O Si O O O O O Si O O Si O O Si Si O Si O Si O O O O Si O O Si O Si O O O Si Si O Si Si Si O Si O O O Si O O O O O O O O Si O O O O O Si O O Hf O Hf O O O O O O Hf O O O Hf Hf O Hf O O Hf Hf Hf O O Hf O Hf O O Hf Hf Hf O Hf O O O Hf O O Hf Hf Hf O O O O O O Hf O O Hf O O O O O O O O O O Hf O O Hf Hf O O O O O O O O O O Ce O O O O O O O O O Ti Ti Ce O Ti Ti Ti Ti", "tags": "000010011100010000011100110110011101101110000110110000111001101111001000221212122212212122222111211121122122221122122121122111222221111112111111111111111111111111111111", "positions_angstrom": [[8.664, 9.329, 6.262], [10.185, 8.838, 6.201], [7.684, 6.596, 6.115], [7.259, 2.282, 8.54], [7.836, 8.894, 11.515], [2.057, 10.131, 6.183], [5.978, 1.662, 7.747], [3.081, 5.969, 12.269], [6.547, 9.846, 11.76], [2.836, 2.41, 9.07], [9.453, 3.037, 5.268], [3.985, 9.291, 7.658], [4.941, 5.082, 6.288], [1.63, 9.845, 10.62], [10.035, 4.465, 7.517], [1.264, 8.725, 8.246], [8.048, 9.364, 7.782], [1.68, 3.224, 8.314], [7.469, 8.053, 8.581], [3.618, 1.08, 14.844], [3.263, 7.61, 9.768], [2.899, 0.43, 13.533], [6.226, 5.941, 5.772], [8.746, 0.332, 5.651], [5.252, 4.44, 9.25], [4.07, 6.608, 11.233], [8.416, 2.32, 7.425], [8.822, 1.03, 11.082], [4.147, 3.284, 9.379], [5.539, 1.998, 6.201], [4.389, 0.881, 5.93], [2.84, 3.746, 14.121], [7.481, 4.009, 12.785], [7.863, 1.452, 9.803], [3.386, 0.126, 6.972], [2.399, 1.903, 10.502], [0.662, 4.891, 9.967], [2.026, 5.938, 6.135], [9.037, 9.904, 11.191], [5.001, 9.508, 11.623], [6.712, 3.732, 9.132], [6.88, 1.986, 5.278], [7.811, 8.13, 5.513], [4.512, 8.522, 8.959], [0.859, 4.606, 8.431], [10.376, 1.454, 10.764], [1.34, 0.91, 11.156], [1.22, 8.806, 6.625], [0.173, 5.881, 11.134], [5.015, 5.584, 10.418], [9.922, 4.499, 5.888], [8.8, 5.603, 5.492], [1.813, 5.718, 7.736], [5.887, 7.891, 8.44], [7.832, 7.388, 14.316], [0.646, 5.145, 12.56], [4.047, 5.391, 16.019], [4.932, 5.23, 7.891], [3.539, 5.602, 5.669], [0.78, 7.351, 10.664], [1.716, 1.166, 12.712], [0.9, 5.006, 5.372], [4.682, 9.699, 10.045], [1.609, 8.443, 9.817], [7.747, 8.004, 10.153], [8.05, 2.281, 16.227], [4.967, 3.49, 5.977], [1.839, 7.519, 5.882], [4.186, 8.594, 15.472], [8.409, 1.913, 5.854], [7.998, 6.759, 7.729], [3.024, 1.074, 8.215], [6.3, 5.259, 22.206], [7.412, 3.509, 21.916], [4.488, 0.082, 19.633], [10.133, 0.007, 21.718], [2.933, 10.354, 18.15], [7.743, 1.76, 23.73], [3.234, 3.336, 17.419], [4.934, 1.756, 23.682], [10.132, 3.502, 21.714], [3.636, 0.006, 23.305], [5.726, 10.462, 18.088], [2.164, 0.006, 21.913], [7.414, 0.011, 21.917], [2.468, 5.231, 17.47], [1.049, 1.756, 22.195], [6.05, 5.286, 20.118], [1.05, 8.756, 22.198], [2.492, 8.757, 23.728], [2.491, 1.759, 23.721], [8.888, 3.506, 23.303], [1.05, 5.255, 22.196], [4.71, 3.5, 19.596], [3.561, 5.192, 19.312], [8.846, 6.1, 14.259], [6.301, 8.76, 22.204], [5.337, 1.79, 16.665], [10.116, 6.868, 19.673], [8.662, 7.585, 18.424], [4.884, 0.009, 21.722], [4.794, 6.925, 19.535], [7.505, 5.098, 18.451], [8.888, 0.009, 23.305], [7.745, 5.257, 23.732], [2.125, 8.533, 18.487], [10.186, 1.757, 23.675], [4.935, 5.258, 23.681], [2.162, 7.006, 21.914], [6.298, 1.76, 22.206], [8.836, 5.228, 16.905], [3.659, 8.646, 19.877], [3.637, 7.005, 23.306], [3.634, 3.506, 23.305], [7.059, 1.734, 17.973], [10.131, 7.005, 21.714], [4.934, 8.756, 23.678], [1.242, 8.806, 16.598], [2.491, 5.256, 23.727], [6.329, 8.67, 16.674], [8.826, 5.261, 19.91], [8.89, 7.007, 23.306], [7.744, 8.763, 23.732], [3.496, 1.866, 19.717], [9.824, 3.384, 16.404], [0.781, 5.217, 20.174], [4.883, 7.007, 21.721], [10.186, 5.254, 23.671], [4.883, 3.507, 21.723], [2.163, 3.508, 21.91], [10.186, 8.752, 23.674], [6.362, 6.86, 14.8], [0.803, 8.556, 19.982], [6.262, 8.572, 19.891], [8.685, 3.111, 18.573], [7.515, 2.304, 14.179], [0.941, 6.688, 18.062], [7.412, 7.01, 21.922], [5.327, 10.419, 15.909], [4.257, 3.192, 15.524], [0.609, 2.048, 19.995], [8.183, 10.495, 18.284], [5.842, 3.317, 14.512], [8.661, 8.25, 15.408], [6.123, 3.655, 18.148], [8.301, 1.551, 12.476], [0.696, 3.863, 18.109], [0.96, 4.938, 15.815], [6.028, 6.49, 17.858], [4.102, 10.457, 12.526], [10.131, 6.883, 16.149], [9.115, 5.774, 11.387], [9.419, 3.406, 14.388], [0.468, 1.748, 16.544], [2.069, 9.594, 13.908], [6.632, 0.46, 14.646], [4.82, 7.886, 11.867], [7.897, 7.998, 12.83], [6.062, 1.751, 19.98], [1.708, 6.958, 14.605], [2.369, 8.484, 15.222], [7.29, 8.975, 18.292], [1.724, 1.753, 18.146], [3.504, 7.192, 17.735], [5.23, 7.055, 16.219], [10.159, 3.678, 19.724], [8.981, 4.713, 13.027], [2.045, 5.252, 13.774]]}, "structure_after_r2SCAN": {"cell_angstrom": [10.5, 10.5, 29.0], "elements": "Si O Si Si Si O O O O Si O O Si O O O O O Si O O Si O O Si Si O Si O Si O O O O Si O O Si O Si O O O Si Si O Si Si Si O Si O O O Si O O O O O O O O Si O O O O O Si O O Hf O Hf O O O O O O Hf O O O Hf Hf O Hf O O Hf Hf Hf O O Hf O Hf O O Hf Hf Hf O Hf O O O Hf O O Hf Hf Hf O O O O O O Hf O O Hf O O O O O O O O O O Hf O O Hf Hf O O O O O O O O O O Ce O O O O O O O O O Ti Ti Ce O Ti Ti Ti Ti", "tags": "000010011100010000011100110110011101101110000110110000111001101111001000221212122212212122222111211121122122221122122121122111222221111112111111111111111111111111111111", "positions_angstrom": [[8.664, 9.329, 6.262], [10.185, 8.838, 6.201], [7.684, 6.596, 6.115], [7.259, 2.282, 8.54], [7.878, 8.885, 11.46], [2.057, 10.131, 6.183], [5.978, 1.662, 7.747], [3.112, 5.992, 12.317], [6.596, 9.842, 11.708], [2.846, 2.417, 9.064], [9.453, 3.037, 5.268], [3.985, 9.291, 7.658], [4.941, 5.082, 6.288], [1.671, 9.857, 10.598], [10.035, 4.465, 7.517], [1.264, 8.725, 8.246], [8.048, 9.364, 7.782], [1.68, 3.224, 8.314], [7.469, 8.053, 8.581], [3.615, 1.017, 14.797], [3.27, 7.63, 9.763], [2.905, 0.415, 13.458], [6.226, 5.941, 5.772], [8.746, 0.332, 5.651], [5.261, 4.446, 9.252], [4.103, 6.599, 11.28], [8.416, 2.32, 7.425], [8.875, 0.985, 11.004], [4.163, 3.283, 9.354], [5.539, 1.998, 6.201], [4.389, 0.881, 5.93], [2.954, 3.615, 13.954], [7.527, 3.882, 12.618], [7.866, 1.436, 9.784], [3.386, 0.126, 6.972], [2.432, 1.922, 10.505], [0.694, 4.896, 9.965], [2.026, 5.938, 6.135], [9.088, 9.859, 11.065], [5.041, 9.53, 11.584], [6.723, 3.734, 9.127], [6.88, 1.986, 5.278], [7.811, 8.13, 5.513], [4.512, 8.522, 8.959], [0.859, 4.606, 8.431], [10.409, 1.447, 10.675], [1.364, 0.917, 11.122], [1.22, 8.806, 6.625], [0.231, 5.883, 11.142], [5.026, 5.585, 10.422], [9.922, 4.499, 5.888], [8.8, 5.603, 5.492], [1.813, 5.718, 7.736], [5.887, 7.891, 8.44], [7.85, 7.312, 14.209], [0.692, 5.114, 12.539], [4.02, 5.325, 15.811], [4.932, 5.23, 7.891], [3.539, 5.602, 5.669], [0.82, 7.36, 10.674], [1.704, 1.176, 12.688], [0.9, 5.006, 5.372], [4.71, 9.72, 10.014], [1.639, 8.446, 9.813], [7.756, 7.954, 10.139], [8.182, 2.152, 16.079], [4.967, 3.49, 5.977], [1.839, 7.519, 5.882], [4.188, 8.504, 15.311], [8.409, 1.913, 5.854], [7.998, 6.759, 7.729], [3.024, 1.074, 8.215], [6.441, 5.169, 22.003], [7.553, 3.419, 21.712], [4.617, 0.002, 19.455], [10.274, -0.083, 21.515], [3.107, 10.264, 17.932], [7.883, 1.67, 23.526], [3.397, 3.283, 17.327], [5.074, 1.666, 23.478], [10.273, 3.412, 21.511], [3.777, -0.084, 23.102], [5.876, 10.362, 17.926], [2.305, -0.084, 21.71], [7.554, -0.079, 21.713], [2.566, 5.154, 17.363], [1.189, 1.666, 21.992], [6.189, 5.198, 19.914], [1.191, 8.666, 21.994], [2.633, 8.667, 23.524], [2.632, 1.669, 23.518], [9.029, 3.416, 23.1], [1.191, 5.165, 21.993], [4.826, 3.413, 19.39], [3.692, 5.123, 19.158], [8.843, 6.021, 14.157], [6.442, 8.67, 22.001], [5.392, 1.7, 16.562], [10.245, 6.768, 19.484], [8.784, 7.454, 18.2], [5.025, -0.081, 21.519], [4.937, 6.842, 19.356], [7.633, 5.003, 18.263], [9.028, -0.081, 23.102], [7.885, 5.168, 23.529], [2.264, 8.462, 18.306], [10.327, 1.667, 23.471], [5.075, 5.168, 23.477], [2.303, 6.916, 21.711], [6.439, 1.67, 22.002], [8.972, 5.106, 16.722], [3.797, 8.571, 19.694], [3.777, 6.916, 23.103], [3.775, 3.416, 23.102], [7.168, 1.628, 17.809], [10.272, 6.915, 21.511], [5.075, 8.666, 23.474], [1.294, 8.791, 16.466], [2.632, 5.166, 23.523], [6.32, 8.56, 16.518], [8.969, 5.166, 19.712], [9.031, 6.917, 23.102], [7.885, 8.673, 23.528], [3.618, 1.768, 19.542], [9.941, 3.258, 16.226], [0.928, 5.134, 19.952], [5.024, 6.917, 21.518], [10.327, 5.165, 23.468], [5.024, 3.417, 21.519], [2.304, 3.418, 21.706], [10.327, 8.662, 23.47], [6.361, 6.788, 14.61], [0.938, 8.46, 19.782], [6.423, 8.45, 19.679], [8.813, 3.002, 18.411], [7.573, 2.215, 14.085], [1.053, 6.61, 17.847], [7.553, 6.92, 21.718], [5.325, 10.339, 15.804], [4.34, 3.135, 15.403], [0.755, 1.967, 19.783], [8.313, 10.374, 18.086], [5.967, 3.309, 14.483], [8.656, 8.163, 15.334], [6.261, 3.565, 17.953], [8.396, 1.428, 12.434], [0.816, 3.783, 17.89], [1.104, 4.801, 15.581], [6.119, 6.354, 17.639], [4.142, 10.505, 12.463], [10.174, 6.835, 16.008], [9.163, 5.78, 11.345], [9.477, 3.343, 14.239], [0.617, 1.655, 16.337], [2.102, 9.534, 13.716], [6.621, 0.392, 14.542], [4.848, 7.913, 11.842], [7.977, 7.999, 12.77], [6.185, 1.672, 19.78], [1.608, 6.932, 14.525], [2.368, 8.435, 15.058], [7.408, 8.866, 18.079], [1.887, 1.665, 17.941], [3.621, 7.102, 17.581], [5.258, 6.991, 16.06], [10.293, 3.581, 19.528], [9.001, 4.636, 12.9], [2.058, 5.11, 13.828]]}, "run_times": ["melt and quench of 2 cells with the learned potential PET-MAD, 64 runs (168 atoms): 2,931 to 5,860 s each on 4 vCPUs (AMD EPYC).", "r²SCAN relaxation, 128 runs (168 atoms): 215 to 11,271 s each on 16 vCPUs (AMD EPYC, Intel Xeon).", "HSE06 single point, 4 runs (168 atoms): 455 to 694 s each on 16 vCPUs (AMD EPYC)."]}